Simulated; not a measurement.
{"formula": "LuYO3", "space_group": "Pnma", "property": "Bader charges", "method": {"name": "r²SCAN, with Bader's analysis of the density", "program": "our DFT code", "known_error": "In our tests on over 100 crystals, our DFT code's and VASP's mean charges of an element differed by 0.01 e in the median, and by about 0.3 e at most, in perchlorates, where our DFT code's match a calculation with all the electrons."}, "notes": ["A Bader charge is not an oxidation state: in a salt it's usually smaller, and in an alloy it also counts how the atoms share the space.", "Our own script averages the atoms' charges, and gives any maximum of the density on a bond between two like atoms of a non-metal or metalloid to those atoms.", "The remaining notes are on the crystal's structure and ground state.", "The gap in r²SCAN is typically 20 to 30% too narrow, by our tests."], "caution": "The crystal's structure or ground state is in some doubt; see the notes after the results.", "values": {"mean_charges_e": {"Lu": 2.16, "Y": 2.21, "O": -1.46}, "mean_basin_volumes_Å3": {"Lu": 11.5, "Y": 13.0, "O": 14.3}}, "structure": {"cell": {"a": 5.854, "b": 8.254, "c": 5.576}, "sites": [["Lu", "4a", 0, 0, 0], ["Y", "4c", 0.0571, 0.25, 0.4789], ["O", "4c", 0.4251, 0.25, 0.6464], ["O", "8d", 0.1904, 0.578, 0.6867]], "relaxed_in": "r²SCAN", "starting_structure": "a calculated one from the Alexandria database"}, "ground_state": {"method": "r²SCAN", "program": "our DFT code", "energy_above_hull_meV_per_atom": 74, "magnetic_order": "none"}, "notes_on_the_results": {"notes": ["The remaining notes are on the crystal's structure and ground state.", "Another structure of this formula, one built by analogy with a form of TmYO₃, in space group C2, lies 72 meV per atom below the crystal."]}, "run_times": {"this_property": ["Our DFT code, r²SCAN single point with Bader charges (20 atoms, 150 k-points): 35 s on 4 vCPUs (AMD EPYC)."]}}